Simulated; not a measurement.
{"formula": "Co2VO3(PO4)", "space_group": "Cm", "property": "dielectric response", "method": {"name": "r²SCAN+U (U = 2.3 eV on Co and 1 eV on V) finite displacements for the vibrations and the Born charges, by forces and Berry phases, and HSE06 perturbation theory for the electronic permittivity, at 0 K, in its magnetic order", "program": "dft", "known_error": "In our tests of this method on magnetic insulators in which HSE06 gave a value, most of them with a U, the electronic permittivity was typically 5% from the measured one (12 crystals, whose mean errors reached 10%), and the static one typically 7% (15, many measured at room temperature, whose mean errors reached 21%)."}, "notes": ["Perturbation theory here doesn't take r²SCAN with spin, so the electronic permittivity is HSE06's, on the same structure.", "The indices and the reflectance, at normal incidence, hold well below the gap and above the vibrations, and the polarisability is by Clausius and Mossotti's relation. A single permittivity is a mean over directions, and the single index and the reflectance follow from the mean electronic permittivity. The principal indices are listed lowest first, and the birefringence is their spread.", "Tensors have x along a and y in the plane of a and b, and a Born tensor is that of the atom at its site's listed position, with a row for each direction of the field. An element's sites are numbered in the structure's order.", "The listed frequencies are harmonic, at Γ and transverse, with each degenerate set given once. Stability away from Γ wasn't calculated.", "The static permittivity is for a cell that keeps its shape, so it leaves out any part from a piezoelectric strain.", "The remaining notes are on the crystal's structure and ground state.", "In our tests on oxides, the gap in r²SCAN with a U missed measured ones by 0.5 eV on average, and was about as often too wide as too narrow.", "r²SCAN+U can choose the wrong magnetic order, or give one to a crystal that really has none."], "caution": "The crystal's structure or ground state is in some doubt; see the notes after the results.", "structure": {"cell": {"a": 6.364, "b": 8.432, "c": 4.773, "beta": 102.69}, "sites": [["Co", "4b", 0, 0.1906, 0], ["V", "2a", 0.2526, 0, 0.5962], ["P", "2a", 0.722, 0, 0.4071], ["O", "2a", 0.1181, 0, 0.2426], ["O", "2a", 0.5227, 0, 0.5426], ["O", "2a", 0.9134, 0, 0.6725], ["O", "4b", 0.2224, 0.3501, 0.2265], ["O", "4b", 0.2575, 0.171, 0.7883]], "relaxed_in": "r²SCAN+U (U = 2.3 eV on Co and 1 eV on V)", "starting_structure": "a calculated one from the Open Quantum Materials Database"}, "values": {"static_permittivity": 12.0, "electronic_permittivity": 3.99, "ionic_permittivity": 7.98, "refractive_index": 2.0, "principal_refractive_indices": [1.972, 1.991, 2.03], "birefringence": 0.058, "reflectance_below_the_gap": 0.111, "electronic_polarisability_Å3_per_formula_unit": 14.9, "static_permittivity_tensor": [[13.7, 0, -3.3], [0, 10.9, 0], [-3.3, 0, 11.2]], "electronic_permittivity_tensor": [[3.89, 0, 0.01], [0, 3.97, 0], [0.01, 0, 4.12]], "born_charges_e": [{"site": "Co", "mean": 2.51, "tensor": [[2.4, -0.04, -0.07], [-0.3, 2.55, 0.04], [0.01, -0.35, 2.6]]}, {"site": "V", "mean": 4.75, "tensor": [[5.15, 0, -0.05], [0, 4.25, 0], [-0.4, 0, 4.83]]}, {"site": "P", "mean": 4.42, "tensor": [[5.28, 0, -0.38], [0, 3.99, 0], [-0.23, 0, 4.0]]}, {"site": "O1", "mean": -1.99, "tensor": [[-1.37, 0, -0.85], [0, -0.98, 0], [-0.75, 0, -3.62]]}, {"site": "O2", "mean": -2.4, "tensor": [[-5.03, 0, 1.14], [0, -0.9, 0], [1.21, 0, -1.27]]}, {"site": "O3", "mean": -2.06, "tensor": [[-2.51, 0, -0.72], [0, -1.51, 0], [-0.53, 0, -2.17]]}, {"site": "O4", "mean": -1.96, "tensor": [[-1.78, 0.09, 0.27], [0.03, -2.3, -0.86], [0.05, -0.91, -1.81]]}, {"site": "O5", "mean": -1.91, "tensor": [[-1.39, 0.1, 0.22], [0.07, -2.68, -1.43], [0.29, -1.42, -1.67]]}], "infrared_active_frequencies_cm-1": [95, 143, 147, 158, 172, 193, 204, 204, 234, 258, 292, 317, 329, 337, 378, 381, 406, 416, 440, 482, 533, 551, 646, 785, 801, 810, 948, 1013, 1048, 1051], "permittivity_that_each_adds": [0.81, 1.0, 0.12, 0.23, 0.25, 0.0, 0.48, 0.12, 1.25, 0.47, 0.21, 0.03, 1.02, 0.02, 0.0, 0.13, 0.16, 0.02, 0.12, 0.0, 0.03, 0.06, 0.03, 0.19, 0.37, 0.36, 0.14, 0.08, 0.1, 0.17], "other_optical_frequencies_cm-1": [], "highest_polar_longitudinal_frequency_cm-1": 1155}, "ground_state": {"method": "r²SCAN+U", "program": "dft", "energy_above_hull_meV_per_atom": 9, "magnetic_order": "ferromagnetic", "kind_of_order_is_decided_in_this_method": false}, "notes_on_the_results": {"notes": ["Of the 7.98 that the ions add to the mean permittivity, 1.25 comes from the vibration at 234 cm⁻¹ (kinetic energy 47% O, 29% Co, 12% V and 11% P), 1.02 from that at 329 cm⁻¹ (64% O and 26% V) and 1.00 from that at 143 cm⁻¹ (63% Co, 18% O and 11% V). The lowest vibration that adds 0.1 or more is at 95 cm⁻¹ (57% O and 39% Co), and adds 0.81. The polar vibrations' mean frequency, weighted by what each adds and taken over inverse squares, is 189 cm⁻¹.", "The lowest optical vibration's kinetic energy is 57% O and 39% Co, and the highest one's 82% O and 18% P.", "For comparison, the crystal was relaxed again and calculated wholly in PBEsol, with a U of 3.32 eV on Co and 2.4 eV on V. Its volume there is 0.8% smaller. Its gap on the k-mesh is then 1.94 eV. That gives a mean electronic permittivity of 4.94 and a static one of 13.6, with the lowest vibration at 91 cm⁻¹. That relaxation, and any run in PBEsol with phonons or Berry phases, count in this record's times, but not in its values.", "The remaining notes are on the crystal's structure and ground state.", "The magnetic order is undecided, since the lowest states are too close to rank with confidence."]}, "run_times": {"this_property": ["r²SCAN+U finite-difference Γ-point phonons with their ground state (11 atoms, 135 k-points, spin-polarised): 7.5 min on 16 vCPUs (Intel Xeon).", "r²SCAN+U single point with Berry-phase polarisation, 39 runs (11 atoms, 6×6×6 k-mesh, spin-polarised): 7 to 44 s each on 16 vCPUs, summing to 16 min.", "HSE06 single point (11 atoms, 36 k-points, spin-polarised): 1.8 min on 16 vCPUs (Intel Xeon).", "HSE06 DFPT permittivity and Born charges with their ground state (11 atoms, 36 k-points, further k-points of its own for the field's response, spin-polarised): 8.7 min on 16 vCPUs (Intel Xeon).", "PBEsol+U single point, 5 runs (11 atoms, spin-polarised): from 8 s (48 k-points, light settings) to 51 s (324 k-points) on 4 vCPUs (Intel Xeon), summing to 1.9 min.", "PBEsol+U search for the lowest filling of the orbitals, 2 runs (11 atoms, 3×3×3 k-mesh, spin-polarised, light settings): 13 to 50 s each on 4 vCPUs (Intel Xeon).", "PBEsol+U relaxation (11 atoms, 80 k-points, spin-polarised, 6 steps): 38 s on 4 vCPUs (Intel Xeon).", "PBEsol+U single point with band energies, 2 runs (11 atoms, 324 k-points, spin-polarised): 16 s (bands at 148 k-points) and 19 s (bands at 49 k-points) on 16 vCPUs.", "PBEsol+U single point with band energies (11 atoms, 324 k-points, bands at 11 k-points, spin-polarised): 51 s on 4 vCPUs (Intel Xeon).", "PBEsol+U DFPT Γ-point phonons, permittivity and Born charges with their ground state (11 atoms, 135 k-points, 240-point k-mesh for the field's response in a reduced basis, 600-point k-mesh for the sum of the electric susceptibility, spin-polarised): 7.0 min on 16 vCPUs (Intel Xeon).", "Together these used 11 vCPU-hours."]}}